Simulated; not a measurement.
{"formula": "BaB6", "space_group": "Pm-3m", "property": "the elastic constants, and the bulk, shear and Young's moduli, in a hybrid", "method": {"name": "small strains in a hybrid, starting from the crystal as relaxed in r²SCANh", "program": "dft", "run_in": "r²SCANh", "as_run": ["The DFT code strained the relaxed crystal in r²SCANh. Its stresses are corrected for a coarse k-mesh by runs of r²SCAN. r²SCAN has next to no gap there, so that correction is rough. With unscreened exchange a metal's shear constants may be further off."], "in_general": "The crystal is strained slightly along each independent direction, in the hybrid that relaxed it and its own magnetic order. Each cell's atoms are relaxed on a coarse k-mesh, and r²SCAN's change of stress on a fine one corrects for that, except in a magnetic or correlated insulator, or where a strain nearly closes r²SCAN's gap. The moduli are Hill's means at 0 K. The DFT code relaxes the crystal and each strained cell's atoms, and gives the stresses. Our own scripts combine them and fit the constants."}, "caution": "Some of these results are doubtful; see the notes after them.", "values": {"bulk_modulus_in_GPa": 151, "shear_modulus_in_GPa": 142, "Young's_modulus_in_GPa": 324}, "structure": {"cell": {"a": 4.264}, "sites": [["Ba", "1a", 0, 0, 0], ["B", "6f", 0.2062, 0.5, 0.5]], "relaxed_in": "r²SCANh", "starting_structure": "a measured one from the Crystallography Open Database"}, "notes_on_the_results": {"notes": ["The DFT code strained the relaxed crystal in r²SCANh. Its stresses are corrected for a coarse k-mesh by runs of r²SCAN. r²SCAN has next to no gap there, so that correction is rough. With unscreened exchange a metal's shear constants may be further off.", "Elastic constants in GPa (atoms relaxed under strains of about 2%): C₁₁ = 403, C₁₂ = 25.5, C₄₄ = 117.", "A polycrystal, by Hill's mean: bulk modulus 151 GPa, shear modulus 142 GPa, Young's modulus 324 GPa, Poisson's ratio 0.14.", "With 256 k-points on the coarse mesh in place of 128, the bulk and shear moduli are 151 and 141 GPa, and single strains' stiffnesses move by up to 1%.", "Held at the hybrid's lattice and not its own, and with its atoms relaxed, r²SCAN gives a bulk modulus of 151 GPa and a shear modulus of 140 GPa."], "on_the_method": {"caveats": ["With 256 k-points on the coarse mesh in place of 128, the bulk and shear moduli are 151 and 141 GPa, and single strains' stiffnesses move by up to 1%."]}}, "run_times": {"this_calculation": ["r²SCAN relaxation in a fixed cell for the elastic constants, 3 runs (7 atoms, 16×16×16 k-mesh): from 13 s (3 steps) to 22 s (5 steps) on 16 vCPUs, summing to 53 s.", "r²SCANh relaxation in a fixed cell for the elastic constants, 2 runs (7 atoms, 128 k-points, 4 steps): 36 to 92 s each on 16 vCPUs.", "r²SCAN single point for the elastic constants, 4 runs (7 atoms): from 2 s (256 k-points) to 3 s (128 k-points) on 4 vCPUs, summing to 10 s.", "r²SCAN single point for the elastic constants, 2 runs (7 atoms, 16×16×16 k-mesh): 5 to 9 s each on 16 vCPUs.", "r²SCANh single point for the elastic constants, 2 runs (7 atoms, 256 k-points): 19 to 20 s each on 16 vCPUs (AMD EPYC).", "Together these used 63 vCPU-minutes."]}}